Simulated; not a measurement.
{"formula": "ClO2F", "space_group": "Cc", "property": "effective masses", "method": {"name": "r²SCAN+rVV10 without spin–orbit coupling or phonons, as the bare bands' conductivity masses, averaged over each edge's carriers at 300 K", "program": "The DFT code and BoltzTraP2 26.3.1"}, "notes": ["A carrier's mass is the harmonic mean over directions.", "The distance to the next band is the least at one k-point, among the states within 0.1 eV of the edge.", "Values are capped at 50 mₑ. A heavier mass is only rough, and the interpolation's noise can make it far too light.", "The remaining notes are on the crystal's structure and ground state.", "In a crystal of molecules, the gap in r²SCAN+rVV10 was typically 35 to 45% narrower than by G₀W₀ in our tests."], "structure": {"cell": {"a": 8.614, "b": 4.956, "c": 6.452, "beta": 117.25}, "sites": [["Cl", "4a", 0, 0.2408, 0], ["O", "4a", 0.0195, 0.0229, 0.5988], ["O", "4a", 0.1526, 0.4058, 0.1058], ["F", "4a", 0.3657, 0.1056, 0.6032]], "relaxed_in": "r²SCAN+rVV10", "starting_structure": "a calculated one from the Alexandria database"}, "values": {"electron_mass_mₑ": 5.6, "electron_masses_by_direction_mₑ": {"along c": 2.1, "along b": 15, "normal to the bc plane": "over 50"}, "electron_density_of_states_mass_mₑ": 10, "effective_density_of_conduction_states_at_300_K_per_cm3": 8.3e+20, "conduction_bottom_at": "Γ", "distance_to_the_next_conduction_band_eV": 0.43, "hole_mass_mₑ": 4.3, "hole_masses_by_direction_mₑ": {"at 22° from the normal to the ab plane": 2.3, "at 4° from [10−1]": 6.8, "along b": 9.4}, "hole_density_of_states_mass_mₑ": 4.8, "effective_density_of_valence_states_at_300_K_per_cm3": 2.7e+20, "valence_top_at": "Γ", "distance_to_the_next_valence_band_eV": 0.4}, "ground_state": {"method": "r²SCAN+rVV10", "program": "dft", "energy_above_hull_meV_per_atom": 6, "magnetic_order": "none"}, "notes_on_the_results": {"notes": ["Electrons, whose edge lies at Γ: 2.15 mₑ along c, 15.4 along b and 120 normal to the bc plane, with a harmonic mean of 5.57. Their density-of-states mass, with all bands and valleys, is 10.3 mₑ. At the edge's own wavevector, the next band lies 0.62 eV higher. Among the states within 0.1 eV of the edge, that vertical distance falls to about 0.43 eV.", "The remaining notes are on the crystal's structure and ground state.", "The crystal lies 6 meV per atom above another structure of this formula, one from our own calculations in space group P2_12_12_1."], "on_the_method": {"known_error": "We have no test on crystals of molecules or on bands as narrow as its electrons' and holes', whose masses depend strongly on the functional, and whose real carriers often hop as small polarons."}}, "run_times": {"this_property": ["r²SCAN+rVV10 single point with band energies, 4 runs (8 atoms, 72 k-points): from 9 s (bands at 293 k-points) to 12 s (bands at 320 k-points) on 16 vCPUs (Intel Xeon), summing to 43 s.", "BoltzTraP2, band interpolation and Boltzmann transport (8 atoms, 4 bands, 401 irreducible k-points): 3 s on 4 vCPUs (AMD EPYC).", "Together these used 12 vCPU-minutes."]}}